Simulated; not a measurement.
{"formula": "Pt7Ga3", "space_group": "C2/m", "property": "plasma frequency and Fermi velocity", "method": {"name": "r²SCAN", "program": "The DFT code and BoltzTraP2 26.3.1", "known_error": "In our tests on 28 metals, its plasma frequencies missed the measured ones by 13% in the median and were mostly too high, most of all in the magnets Fe and FeSn, at 1.7 and 2.6 times the measured."}, "notes": ["BoltzTraP2 interpolated the bands from 1130 irreducible k-points. The sums over the Fermi surface are at 300 K, without spin–orbit coupling. The plasma frequency is Drude's, unscreened. All electrons are taken to have one mean free path λ, which isn't calculated. Correlations that make electrons heavier are left out."], "values": {"plasma_frequency_eV": 3.08, "rms_fermi_velocity_1e5_m_per_s": 3.99, "resistivity_times_mean_free_path_1e-16_ohm_m2": 23.1, "lowest_plasma_frequency_eV": 2.51, "highest_plasma_frequency_eV": 3.79, "resistivity_times_mean_free_path_along_best_axis_1e-16_ohm_m2": 16.7, "resistivity_times_mean_free_path_along_worst_axis_1e-16_ohm_m2": 33.3}, "structure": {"cell": {"a": 13.791, "b": 4.086, "c": 5.492, "beta": 104.76}, "sites": [["Pt", "2a", 0, 0, 0], ["Pt", "4i", 0.2062, 0, 0.635], ["Pt", "4i", 0.3746, 0, 0.1122], ["Pt", "4i", 0.4197, 0, 0.6429], ["Ga", "2c", 0, 0, 0.5], ["Ga", "4i", 0.1926, 0, 0.1582]], "relaxed_in": "r²SCAN", "starting_structure": "a calculated one from the Alexandria database"}, "ground_state": {"method": "r²SCAN", "program": "dft", "energy_above_hull_meV_per_atom": 18, "magnetic_order": "none"}, "notes_on_the_results": {"notes": ["The plasma frequency is 3.79 eV at 2° from the normal to the bc plane, 2.78 along b and 2.51 at 2° from c, with a root mean square of 3.08. On their own k-mesh, these sums have 0.34 states per eV and atom at the Fermi level.", "The resistivity times λ is 16.7 × 10⁻¹⁶ Ω m² at 5° from the normal to the bc plane, 25.2 along b and 33.3 at 5° from c, with a harmonic mean of 23.1."]}, "run_times": {"this_property": ["r²SCAN single point with band energies, 5 runs (10 atoms, 315 k-points): from 12 s (bands at 152 k-points) to 24 s (bands at 1,130 k-points) on 16 vCPUs (AMD EPYC), summing to 91 s.", "BoltzTraP2, band interpolation and Boltzmann transport, 3 runs (10 atoms, 6 bands): from 4 s (152 irreducible k-points) to 7 s (1,130 irreducible k-points) on 4 vCPUs (Intel Xeon), summing to 16 s.", "Together these used 25 vCPU-minutes."]}}